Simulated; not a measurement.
{"material": "amorphous Ti₃₀Sc₂₅Ta₂₃Al₂₂ oxide", "family": "amorphous high-κ oxides", "design": {"base": "Ti", "second": "Sc", "second_percent": 25, "third": "Ta", "third_percent": 23, "fourth": "Al", "fourth_percent": 22, "nitrogen": 0}, "nominal_atomic_percent": {"Al": 7.64, "O": 65.28, "Sc": 8.68, "Ta": 7.99, "Ti": 10.42}, "method": "One cell of this glass, which learned potentials quenched from the melt and DFT then relaxed. One cell's values scatter about the glass's. Springs kept the hot anions from pairing. So fast a quench leaves more disorder than a real glass has, and the composition may really crystallise or unmix. VASP then calculated the cells in r²SCAN+rVV10 at one k-point, without spin. A cell counts as relaxed if no force is over 0.15 eV/Å. A learned potential proposes how the ions follow a strain or a field, and directions in which it slides are pinned. That can leave one cell's modulus a fifth too high. The moduli are Voigt's averages, an upper bound. Neighbours are counted within 1.32 times the cation's usual distance to its three nearest anions, and their means are over the cations. The mean bond length averages each kind of bond's median. The formation energy is from the elements' crystals and molecules, whose runs had their own cutoff and k-meshes, with no correction. The electrons' responses are plain r²SCAN's. The spectrum is of independent electrons on a finer mesh, with the empty bands raised by HSE06's shift. Tauc's line is fitted where α is 30,000 to 200,000 per cm, and no gap is given where it ends well below the cells' lowest transitions. The index is at 633 nm, from ε∞ in a finite field, with that spectrum's dispersion.", "check_against_measurements": {"summary": "Against measurements on dense films and bulk glasses of oxides and oxynitrides, this method's mean error, and its root-mean-square error in a change, were: density 1% low and 5% (45 cases); Young's modulus 18% low and 21% (29 cases); index 1% high and 3% (34 cases); dielectric constant κ 3% low and 37% (76 cases); Tauc gap 13% low and 23% (31 cases, and 1 with no value). Over amorphous materials of all sorts, they were 1% high and 2% for 50 bond lengths, and 1% high and 13% for 53 coordination numbers. No formation energy or thermal conductivity was compared.", "properties": {"density": {"bar": "met", "least_change_taken_as_resolved": "12%"}, "Young's modulus": {"bar": "missed, with an error in a change of 21% (23% among films), against a bar of 11% and 64% for predicting no change", "least_change_taken_as_resolved": "26%"}, "refractive index": {"bar": "missed, with an error in a change of 4.1% among films, against a bar of 3.5% and 19% for predicting no change", "least_change_taken_as_resolved": "7%"}, "dielectric constant κ": {"bar": "missed, with an error in a change of 37% (45% among films), against a bar of 15% and 90% for predicting no change", "least_change_taken_as_resolved": "57%"}, "Tauc gap": {"bar": "missed, with an error in a change of 23%, against a bar of 9% and 39% for predicting no change", "least_change_taken_as_resolved": "26%"}, "mean bond length": {"bar": "missed, with an error in a change of 2.7% among films, against a bar of 2% and 22% for predicting no change", "least_change_taken_as_resolved": "4%"}, "mean coordination number": {"bar": "missed, with an error in a change of 13% (15% among films), against a bar of 10% and 69% for predicting no change", "least_change_taken_as_resolved": "17%"}}}, "atoms_in_the_cell": {"Al": 7, "O": 64, "Sc": 9, "Ta": 8, "Ti": 10}, "density_g_per_cm3": 4.873, "youngs_modulus_gpa": 108.031, "mean_coordination": 5.382, "mean_bond_length_angstrom": 1.971, "formation_energy_ev_per_atom": -3.316, "static_dielectric_constant": 18.835, "refractive_index": 2.075, "tauc_gap_ev": 4.467, "bulk_modulus_gpa": 98.845, "shear_modulus_gpa": 40.988, "electronic_dielectric_constant": 4.136, "hse06_gap_between_levels_at_gamma_ev": 4.026, "failures": [], "structure_from_the_learned_potential": {"cubic_cell_side_angstrom": 10.672, "positions_angstrom": {"Al": [[8.162, 0.789, 6.074], [2.016, 7.265, 4.282], [6.01, 2.085, 4.293], [0.838, 9.628, 2.434], [5.604, 4.172, 10.131], [8.836, 0.224, 1.323], [5.997, 7.232, 8.608]], "O": [[9.105, 2.016, 8.74], [5.215, 8.618, 4.557], [5.866, 4.532, 1.148], [1.815, 5.468, 9.888], [0.615, 0.186, 3.711], [10.146, 5.621, 8.04], [1.646, 2.345, 5.526], [5.84, 3.707, 3.633], [4.586, 4.784, 6.53], [3.296, 0.58, 3.244], [2.991, 4.648, 1.597], [3.826, 7.521, 1.178], [1.045, 0.954, 7.679], [4.762, 7.324, 7.328], [5.545, 5.655, 9.176], [6.724, 6.49, 5.704], [10.644, 8.542, 8.442], [8.706, 5.636, 1.987], [6.958, 1.105, 7.338], [7.659, 2.004, 4.87], [7.878, 8.419, 0.264], [9.635, 6.998, 5.779], [4.587, 2.211, 1.617], [3.065, 10.025, 8.648], [7.852, 3.184, 2.241], [8.146, 9.818, 5.396], [2.15, 4.624, 7.003], [2.696, 1.674, 10.182], [2.661, 7.544, 8.847], [10.302, 3.246, 3.273], [7.432, 3.962, 7.124], [6.325, 2.712, 9.388], [9.046, 4.276, 10.362], [1.162, 5.68, 4.204], [4.53, 10.435, 0.469], [0.376, 8.155, 3.48], [0.5, 4.481, 1.108], [5.972, 8.984, 2.162], [8.344, 10.047, 8.768], [10.058, 4.057, 6.089], [2.682, 10.339, 5.841], [8.188, 4.725, 4.472], [6.013, 6.343, 2.88], [0.124, 9.599, 5.991], [2.873, 8.71, 3.515], [5.659, 0.339, 4.196], [3.282, 3.71, 3.98], [5.499, 8.527, 9.723], [7.891, 0.128, 2.795], [8.315, 8.225, 3.479], [1.88, 2.357, 1.65], [0.761, 3.336, 9.381], [1.824, 7.424, 6.045], [3.638, 2.345, 7.601], [9.992, 9.56, 1.479], [4.885, 2.327, 5.602], [9.99, 7.034, 10.522], [3.831, 3.997, 9.799], [7.755, 7.248, 8.217], [2.042, 9.934, 1.149], [9.811, 1.471, 5.931], [3.733, 6.483, 4.201], [9.716, 1.663, 0.901], [7.379, 0.362, 0.203]], "Sc": [[1.736, 8.825, 7.492], [8.253, 5.555, 6.604], [9.091, 7.609, 1.66], [10.591, 2.649, 7.62], [3.359, 8.746, 10.271], [1.516, 4.125, 3.01], [3.421, 5.697, 8.453], [5.865, 2.944, 7.345], [0.674, 5.722, 6.211]], "Ta": [[9.46, 3.426, 1.361], [3.24, 3.366, 5.864], [10.566, 5.346, 9.814], [2.188, 3.606, 0.032], [9.664, 8.556, 4.876], [8.97, 8.376, 9.177], [4.64, 7.588, 2.822], [3.142, 0.887, 1.388]], "Ti": [[6.211, 9.57, 0.397], [3.862, 10.065, 4.496], [2.66, 1.074, 8.439], [7.252, 4.919, 2.81], [5.023, 6.486, 5.751], [9.165, 3.223, 4.716], [4.553, 3.849, 2.295], [7.625, 1.253, 9.094], [0.894, 0.605, 5.419], [6.951, 9.68, 3.755]]}}, "structure_relaxed_by_dft": {"cubic_cell_side_angstrom": 10.649, "positions_angstrom": {"Al": [[8.146, 0.783, 6.092], [2.01, 7.243, 4.265], [5.998, 2.078, 4.298], [0.84, 9.599, 2.427], [5.601, 4.182, 10.105], [8.819, 0.221, 1.325], [5.98, 7.233, 8.564]], "O": [[9.095, 1.992, 8.664], [5.205, 8.56, 4.563], [5.849, 4.546, 1.145], [1.815, 5.449, 9.858], [0.613, 0.194, 3.684], [10.109, 5.645, 8.027], [1.609, 2.356, 5.567], [5.822, 3.7, 3.638], [4.532, 4.827, 6.489], [3.313, 0.559, 3.229], [2.978, 4.641, 1.598], [3.824, 7.481, 1.135], [1.072, 0.894, 7.677], [4.733, 7.352, 7.304], [5.538, 5.65, 9.124], [6.711, 6.505, 5.719], [10.618, 8.54, 8.405], [8.7, 5.592, 1.989], [6.918, 1.085, 7.336], [7.642, 2.0, 4.888], [7.863, 8.41, 0.278], [9.613, 6.98, 5.77], [4.575, 2.226, 1.604], [3.137, 9.996, 8.582], [7.813, 3.159, 2.247], [8.123, 9.789, 5.406], [2.114, 4.608, 7.021], [2.697, 1.663, 10.155], [2.636, 7.54, 8.825], [10.271, 3.244, 3.268], [7.387, 3.961, 7.096], [6.32, 2.708, 9.384], [9.012, 4.256, 10.322], [1.145, 5.662, 4.202], [4.528, 10.429, 0.443], [0.382, 8.132, 3.475], [0.491, 4.476, 1.102], [5.929, 8.977, 2.167], [8.295, 10.015, 8.756], [10.032, 4.044, 6.097], [2.681, 10.324, 5.811], [8.171, 4.722, 4.481], [6.013, 6.328, 2.918], [0.148, 9.576, 5.963], [2.875, 8.683, 3.485], [5.655, 0.328, 4.218], [3.256, 3.672, 3.97], [5.488, 8.507, 9.694], [7.883, 0.117, 2.802], [8.287, 8.198, 3.471], [1.874, 2.35, 1.636], [0.751, 3.329, 9.355], [1.843, 7.41, 6.028], [3.627, 2.367, 7.592], [9.97, 9.531, 1.476], [4.873, 2.336, 5.6], [9.96, 7.023, 10.501], [3.838, 3.986, 9.769], [7.733, 7.236, 8.193], [2.036, 9.908, 1.136], [9.799, 1.446, 5.928], [3.702, 6.447, 4.151], [9.692, 1.659, 0.895], [7.363, 0.371, 0.223]], "Sc": [[1.748, 8.838, 7.463], [8.232, 5.55, 6.61], [9.076, 7.572, 1.662], [10.624, 2.625, 7.583], [3.37, 8.728, 10.224], [1.507, 4.106, 3.001], [3.406, 5.7, 8.418], [5.844, 2.926, 7.359], [0.666, 5.719, 6.21]], "Ta": [[9.422, 3.425, 1.363], [3.238, 3.385, 5.866], [10.538, 5.326, 9.796], [2.191, 3.594, 0.022], [9.638, 8.541, 4.869], [8.955, 8.347, 9.161], [4.615, 7.558, 2.788], [3.145, 0.874, 1.372]], "Ti": [[6.208, 9.545, 0.394], [3.873, 10.034, 4.491], [2.69, 1.057, 8.419], [7.232, 4.906, 2.835], [5.008, 6.552, 5.715], [9.144, 3.216, 4.72], [4.544, 3.857, 2.293], [7.618, 1.245, 9.08], [0.899, 0.61, 5.397], [6.946, 9.642, 3.761]]}}, "run_times": ["melt and quench on the learned potential PET-MAD-S 1.6 (with VASP's single points, to correct its pressure), 6 runs (98 to 101 atoms): 4,582 to 9,138 s each on 4 vCPUs (AMD EPYC).", "r²SCAN+rVV10 relaxation in VASP, 6 runs (98 to 101 atoms): 620 to 3,118 s each on 16 vCPUs (AMD EPYC, Intel Xeon).", "r²SCAN response to a field in VASP, 4 runs (98 to 101 atoms): 882 to 2,465 s each on 16 vCPUs (AMD EPYC, Intel Xeon).", "r²SCAN+rVV10 force constants in VASP, 4 runs (98 to 101 atoms): 663 to 1,419 s each on 16 vCPUs (AMD EPYC, Intel Xeon).", "r²SCAN+rVV10 elastic constants in VASP, 6 runs (98 to 101 atoms): 934 to 3,015 s each on 16 vCPUs (AMD EPYC).", "HSE06 levels in VASP, 4 runs (98 to 101 atoms): 224 to 317 s each on 16 vCPUs (AMD EPYC).", "r²SCAN optical spectrum in VASP, 4 runs (98 to 101 atoms): 511 to 964 s each on 16 vCPUs (AMD EPYC, Intel Xeon)."]}